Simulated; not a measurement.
{"material": "PtTe₂ on diamond(110)", "family": "contacts to diamond", "design": {"semiconductor": "diamond", "face": "(110)", "contact": "PtTe2", "termination": null}, "name": "PtTe₂ on diamond(110)", "semiconductor": "diamond", "semiconductor_face": "(110)", "contact": "PtTe2", "contact_structure": "relaxed from COD 1537197", "contact_space_group": "P-3m1", "spin": "none, so any magnetic order is left out", "terminating_element": null, "segregated_element": null, "method": "Periodic cells of alternating semiconductor and contact, each with two interfaces and its own orientation of the contact, which takes the strain. The learned potential PET-MAD chose each cell's endings and arrangement. Our DFT code then relaxed all but the semiconductor's middle in r²SCAN (PAW, 480 eV). A barrier joins r²SCAN's Fermi level to the bulk's HSE06 band edges through the electrostatic potential in that middle, with spin–orbit coupling in the valence edge. It and the interface energy are means of the cell's two interfaces. The interface energy is against the bulk semiconductor and the strained contact, whose strain energy is the learned potential's, at the chemical potentials given, which are in the middle of any range that is left free, and against the pure element for any added atoms. That with no reservoir has each cell at the potentials that favour it least, of those that the two crystals allow. A relaxation has settled once its forces are under 0.12 eV/Å and the next step promises under 0.03 eV, or once they are under 0.35 eV/Å and two steps have gained under 0.03 eV.", "check_against_measurements": {"summary": "This method failed its comparison with measurements on such contacts. Against published hole barriers of 38 contacts on bare or terminated diamond, it was 0.62 eV off (root mean square), and 0.31 eV too high on average. The difference between two contacts or terminations was 0.66 eV off, which ties with the 0.67 eV of predicting none. Compounds and interface energies are unchecked. That comparison came before terminated faces were made to keep their order, and a rerun of most of those cases was no better. The calculated gap is 5.30 eV, against a measured 5.47 (as quoted by Baumann and Nemanich, Journal of Applied Physics 83, 2072, 1998). So these values are this method's, and aren't known to be a real contact's.", "properties": {}}, "notes": ["with one cell, the barrier is that of the arrangement found, and another search could give a different one", "every interface is clean and at 0 K; the search lets the outer 3 to 4 Å of each crystal mix, which for a reactive metal can take up most or all of the contact, as that may be only 11 Å thick", "the search is short and can miss the lowest arrangement, and the barriers have no image lowering or band bending", "the k-mesh is shifted to leave out the zone's centre, so states at a band's very edge aren't sampled; a negative barrier means that the Fermi level lies in the band, and its size is rough", "VASP supplied the band edges' small steps from the k-mesh to the true extrema, and the spin–orbit shift"], "electron_barrier_eV": 4.28, "hole_barrier_eV": 1.02, "hse06_band_gap_eV": 5.3, "interface_energy_J_per_m2": 3.71, "interface_energy_with_no_reservoir_J_per_m2": 4.09, "values_are": "means over the cells", "cells_without_a_result": 0, "barrier_standard_error_eV": 0.14, "barrier_standard_error_is": "from the 0.14 eV by which such a contact's cells usually scatter", "chemical_potentials_against_the_elements_eV": {"C": 0.0, "Pt": -0.64, "Te": -0.32}, "cells": [{"contact_face": "(0001)", "contact_strains_percent": [1.6, -6.7], "area_angstrom2": 53.8, "formula": "C168Pt12Te16", "electron_barrier_eV": 4.28, "hole_barrier_eV": 1.02, "interface_energy_J_per_m2": 3.71, "k_mesh": [4, 4, 1], "largest_force_eV_per_angstrom": 0.098, "relaxation_settled": true, "thickest_mixed_layer_angstrom": 0.0, "contact_atoms": 28, "contact_atoms_over_3.6_angstrom_from_the_semiconductors": 12, "structure_from_the_learned_potential": {"lattice_angstrom": [[0.0, 7.121, 0.0], [-7.553, 0.0, 0.0], [-2.557, 2.804, 31.494]], "species": ["Te", "Te", "Te", "Te", "Pt", "Pt", "Pt", "Pt", "C", "C", "C", "C", "C", "C", "C", "C", "C", "C", "C", "C", "C", "C", "C", "C", "C", "C", "C", "C", "C", "C", "C", "C", "C", "C", "C", "C", "C", "C", "C", "C", "C", "C", "C", "C", "C", "C", "C", "C", "C", "C", "C", "C", "C", "C", "C", "C", "C", "C", "C", "C", "C", "C", "C", "C", "C", "C", "C", "C", "C", "C", "C", "C", "C", "C", "C", "C", "C", "C", "C", "C", "C", "C", "C", "C", "C", "C", "C", "C", "C", "C", "C", "C", "C", "C", "C", "C", "C", "C", "C", "C", "C", "C", "C", "C", "C", "C", "C", "C", "C", "C", "C", "C", "C", "C", "C", "C", "C", "C", "C", "C", "C", "C", "C", "C", "C", "C", "C", "C", "C", "C", "C", "C", "C", "C", "C", "C", "C", "C", "C", "C", "C", "C", "C", "C", "C", "C", "C", "C", "C", "C", "C", "C", "C", "C", "C", "C", "C", "C", "C", "C", "C", "C", "C", "C", "C", "C", "C", "C", "C", "C", "C", "C", "C", "C", "C", "C", "Pt", "Pt", "Pt", "Pt", "Te", "Te", "Te", "Te", "Te", "Te", "Te", "Te", "Pt", "Pt", "Pt", "Pt", "Te", "Te", "Te", "Te"], "cartesian_positions_angstrom": [[-7.383, 4.479, -11.441], [-5.214, 0.918, -11.439], [-1.382, 1.394, -10.4], [-3.666, 4.951, -10.402], [-5.951, 5.962, -9.733], [-6.654, 2.401, -9.735], [-1.387, 5.918, -9.669], [-3.667, 2.359, -9.663], [-1.265, 4.382, -8.236], [-3.775, 0.816, -8.234], [-5.099, 0.047, -8.204], [-7.498, 3.607, -8.205], [-6.336, 0.923, -8.169], [-6.263, 4.482, -8.17], [-2.566, 3.552, -8.15], [-2.473, 7.109, -8.152], [-1.267, 0.853, -8.137], [-3.778, 4.41, -8.13], [-0.013, 0.027, -8.132], [-5.033, 3.586, -8.122], [-1.253, 1.823, -6.949], [-3.785, 5.379, -6.94], [-5.049, 6.255, -6.937], [-7.543, 2.699, -6.937], [-1.262, 5.308, -6.928], [-0.003, 6.205, -6.931], [-3.771, 1.746, -6.926], [-2.508, 6.212, -6.931], [-2.53, 2.656, -6.927], [-5.032, 2.642, -6.92], [-6.31, 1.802, -6.91], [-6.283, 5.357, -6.909], [-1.256, 0.886, -5.678], [-3.784, 4.447, -5.668], [-7.553, 3.565, -5.661], [-2.513, -0.009, -5.663], [-3.776, 0.877, -5.661], [-6.304, 0.89, -5.664], [-1.262, 4.441, -5.661], [-5.04, 0.004, -5.664], [-7.559, -0.008, -5.663], [-2.524, 3.556, -5.659], [-6.288, 4.452, -5.658], [-5.034, 3.553, -5.654], [-2.516, 6.23, -4.401], [-3.778, 5.345, -4.41], [-1.253, 1.777, -4.415], [-7.55, 2.671, -4.402], [-5.036, 6.236, -4.405], [0.002, 6.228, -4.402], [-5.034, 2.658, -4.399], [-2.516, 2.666, -4.403], [-1.26, 5.341, -4.404], [-3.771, 1.774, -4.403], [-6.299, 1.773, -4.406], [-6.29, 5.341, -4.402], [0.0, 0.0, -3.147], [-1.259, 4.451, -3.147], [0.0, 3.561, -3.147], [-1.259, 0.89, -3.147], [-5.036, 0.0, -3.147], [-6.294, 4.451, -3.147], [-5.036, 3.561, -3.147], [-6.294, 0.89, -3.147], [-2.518, 0.0, -3.147], [-3.777, 4.451, -3.147], [-2.518, 3.561, -3.147], [-3.777, 0.89, -3.147], [-6.294, 1.78, -1.888], [0.0, 6.231, -1.888], [-6.294, 5.341, -1.888], [0.0, 2.67, -1.888], [-3.777, 1.78, -1.888], [-5.036, 6.231, -1.888], [-3.777, 5.341, -1.888], [-5.036, 2.67, -1.888], [-1.259, 1.78, -1.888], [-2.518, 6.231, -1.888], [-1.259, 5.341, -1.888], [-2.518, 2.67, -1.888], [-5.036, 3.561, -0.629], [-6.294, 0.89, -0.629], [-5.036, 0.0, -0.629], [-6.294, 4.451, -0.629], [-2.518, 3.561, -0.629], [-3.777, 0.89, -0.629], [-2.518, 0.0, -0.629], [-3.777, 4.451, -0.629], [0.0, 3.561, -0.629], [-1.259, 0.89, -0.629], [0.0, 0.0, -0.629], [-1.259, 4.451, -0.629], [-3.777, 5.341, 0.629], [-5.036, 2.67, 0.629], [-3.777, 1.78, 0.629], [-5.036, 6.231, 0.629], [-1.259, 5.341, 0.629], [-2.518, 2.67, 0.629], [-1.259, 1.78, 0.629], [-2.518, 6.231, 0.629], [-6.294, 5.341, 0.629], [-7.553, 2.67, 0.629], [-6.294, 1.78, 0.629], [-7.553, 6.231, 0.629], [-2.518, 0.0, 1.888], [-3.777, 4.451, 1.888], [-2.518, 3.561, 1.888], [-3.777, 0.89, 1.888], [0.0, 0.0, 1.888], [-1.259, 4.451, 1.888], [0.0, 3.561, 1.888], [-1.259, 0.89, 1.888], [-5.036, 0.0, 1.888], [-6.294, 4.451, 1.888], [-5.036, 3.561, 1.888], [-6.294, 0.89, 1.888], [-1.259, 1.78, 3.147], [-2.518, 6.231, 3.147], [-1.259, 5.341, 3.147], [-2.518, 2.67, 3.147], [-6.294, 1.78, 3.147], [-7.553, 6.231, 3.147], [-6.294, 5.341, 3.147], [-7.553, 2.67, 3.147], [-3.777, 1.78, 3.147], [-5.036, 6.231, 3.147], [-3.777, 5.341, 3.147], [-5.036, 2.67, 3.147], [-1.26, 0.886, 4.4], [-2.522, -0.001, 4.404], [-1.261, 4.45, 4.4], [-0.004, -0.005, 4.404], [-7.553, 3.561, 4.404], [-5.034, -0.002, 4.404], [-6.295, 4.452, 4.404], [-3.78, 0.891, 4.404], [-2.516, 3.558, 4.403], [-5.039, 3.561, 4.404], [-6.298, 0.882, 4.403], [-3.776, 4.446, 4.406], [-1.254, 1.778, 5.655], [-1.266, 5.339, 5.656], [-7.549, 2.669, 5.658], [-7.559, 6.227, 5.661], [-6.295, 5.354, 5.662], [-2.522, 6.234, 5.662], [-3.778, 1.792, 5.662], [-2.516, 2.665, 5.659], [-5.043, 2.674, 5.661], [-5.029, 6.234, 5.661], [-6.298, 1.776, 5.665], [-3.772, 5.339, 5.668], [-1.272, 4.429, 6.903], [-1.252, 0.872, 6.908], [-0.0, 3.581, 6.921], [-6.297, 4.482, 6.926], [-2.526, 0.023, 6.926], [-3.782, 0.925, 6.929], [-0.014, 7.102, 6.931], [-5.048, 3.581, 6.926], [-5.027, 0.021, 6.925], [-2.508, 3.538, 6.93], [-6.302, 0.854, 6.944], [-3.771, 4.414, 6.946], [-7.546, 2.639, 8.124], [-2.524, 6.201, 8.127], [-6.288, 1.819, 8.139], [-3.782, 5.38, 8.139], [-5.08, 2.684, 8.15], [-4.991, 6.245, 8.148], [-1.23, 1.749, 8.169], [-1.293, 5.308, 8.163], [-0.058, 6.186, 8.194], [-2.465, 2.627, 8.198], [-6.29, 5.41, 8.234], [-3.783, 1.848, 8.239], [-6.179, 3.875, 9.672], [-3.897, 0.312, 9.673], [-0.905, 0.267, 9.731], [-1.617, 3.83, 9.731], [-3.899, 4.833, 10.404], [-6.18, 1.274, 10.405], [-2.346, 1.75, 11.435], [-0.184, 5.309, 11.44], [-5.998, 6.836, 14.311], [-4.132, 3.275, 14.308], [-2.227, 6.814, 14.296], [-0.346, 3.253, 14.296], [-0.35, 0.959, 15.745], [-6.023, 4.521, 15.744], [-4.107, 0.961, 15.744], [-2.228, 4.52, 15.743], [-6.0, 2.205, 17.178], [-4.131, 5.766, 17.179], [-2.228, 2.227, 17.197], [-0.351, 5.786, 17.196]]}, "structure_relaxed_in_r2scan": {"lattice_angstrom": [[0.0, 7.121, 0.0], [-7.553, 0.0, 0.0], [-2.529, 3.106, 31.339]], "species": ["Te", "Te", "Te", "Te", "Pt", "Pt", "Pt", "Pt", "C", "C", "C", "C", "C", "C", "C", "C", "C", "C", "C", "C", "C", "C", "C", "C", "C", "C", "C", "C", "C", "C", "C", "C", "C", "C", "C", "C", "C", "C", "C", "C", "C", "C", "C", "C", "C", "C", "C", "C", "C", "C", "C", "C", "C", "C", "C", "C", "C", "C", "C", "C", "C", "C", "C", "C", "C", "C", "C", "C", "C", "C", "C", "C", "C", "C", "C", "C", "C", "C", "C", "C", "C", "C", "C", "C", "C", "C", "C", "C", "C", "C", "C", "C", "C", "C", "C", "C", "C", "C", "C", "C", "C", "C", "C", "C", "C", "C", "C", "C", "C", "C", "C", "C", "C", "C", "C", "C", "C", "C", "C", "C", "C", "C", "C", "C", "C", "C", "C", "C", "C", "C", "C", "C", "C", "C", "C", "C", "C", "C", "C", "C", "C", "C", "C", "C", "C", "C", "C", "C", "C", "C", "C", "C", "C", "C", "C", "C", "C", "C", "C", "C", "C", "C", "C", "C", "C", "C", "C", "C", "C", "C", "C", "C", "C", "C", "C", "C", "Pt", "Pt", "Pt", "Pt", "Te", "Te", "Te", "Te", "Te", "Te", "Te", "Te", "Pt", "Pt", "Pt", "Pt", "Te", "Te", "Te", "Te"], "cartesian_positions_angstrom": [[-7.384, 4.518, -11.441], [-5.204, 0.958, -11.44], [-1.376, 1.417, -10.376], [-3.658, 4.976, -10.378], [-5.909, 5.968, -9.764], [-6.678, 2.408, -9.764], [-1.385, 5.959, -9.675], [-3.649, 2.398, -9.674], [-1.267, 4.386, -8.232], [-3.767, 0.824, -8.231], [-5.093, 0.046, -8.21], [-7.495, 3.607, -8.21], [-6.338, 0.913, -8.171], [-6.249, 4.474, -8.17], [-2.565, 3.547, -8.149], [-2.469, 7.107, -8.15], [-1.264, 0.846, -8.116], [-3.77, 4.406, -8.116], [-0.021, 0.017, -8.136], [-5.014, 3.577, -8.135], [-1.251, 1.816, -6.944], [-3.783, 5.376, -6.943], [-5.044, 6.258, -6.934], [-7.544, 2.698, -6.934], [-1.261, 5.31, -6.931], [-0.001, 6.208, -6.928], [-3.773, 1.75, -6.93], [-2.51, 6.212, -6.922], [-2.524, 2.652, -6.921], [-5.034, 2.646, -6.927], [-6.312, 1.798, -6.92], [-6.277, 5.359, -6.92], [-1.253, 0.892, -5.671], [-3.781, 4.452, -5.67], [-7.551, 3.57, -5.665], [-2.512, -0.002, -5.663], [-3.776, 0.88, -5.665], [-6.298, 0.894, -5.664], [-1.26, 4.442, -5.664], [-5.037, 0.008, -5.666], [-7.554, -0.003, -5.664], [-2.522, 3.558, -5.662], [-6.29, 4.454, -5.664], [-5.034, 3.558, -5.664], [-2.514, 6.231, -4.405], [-3.777, 5.344, -4.409], [-1.258, 1.784, -4.41], [-7.551, 2.672, -4.407], [-5.037, 6.232, -4.407], [-0.001, 6.229, -4.405], [-5.034, 2.668, -4.405], [-2.521, 2.67, -4.404], [-1.259, 5.34, -4.406], [-3.776, 1.778, -4.406], [-6.296, 1.781, -4.405], [-6.292, 5.342, -4.405], [0.0, 0.0, -3.147], [-1.259, 4.451, -3.147], [0.0, 3.561, -3.147], [-1.259, 0.89, -3.147], [-5.036, 0.0, -3.147], [-6.294, 4.451, -3.147], [-5.036, 3.561, -3.147], [-6.294, 0.89, -3.147], [-2.518, 0.0, -3.147], [-3.777, 4.451, -3.147], [-2.518, 3.561, -3.147], [-3.777, 0.89, -3.147], [-6.294, 1.78, -1.888], [0.0, 6.231, -1.888], [-6.294, 5.341, -1.888], [0.0, 2.67, -1.888], [-3.777, 1.78, -1.888], [-5.036, 6.231, -1.888], [-3.777, 5.341, -1.888], [-5.036, 2.67, -1.888], [-1.259, 1.78, -1.888], [-2.518, 6.231, -1.888], [-1.259, 5.341, -1.888], [-2.518, 2.67, -1.888], [-5.036, 3.561, -0.629], [-6.294, 0.89, -0.629], [-5.036, 0.0, -0.629], [-6.294, 4.451, -0.629], [-2.518, 3.561, -0.629], [-3.777, 0.89, -0.629], [-2.518, 0.0, -0.629], [-3.777, 4.451, -0.629], [0.0, 3.561, -0.629], [-1.259, 0.89, -0.629], [0.0, 0.0, -0.629], [-1.259, 4.451, -0.629], [-3.777, 5.341, 0.629], [-5.036, 2.67, 0.629], [-3.777, 1.78, 0.629], [-5.036, 6.231, 0.629], [-1.259, 5.341, 0.629], [-2.518, 2.67, 0.629], [-1.259, 1.78, 0.629], [-2.518, 6.231, 0.629], [-6.294, 5.341, 0.629], [-7.553, 2.67, 0.629], [-6.294, 1.78, 0.629], [-7.553, 6.231, 0.629], [-2.518, 0.0, 1.888], [-3.777, 4.451, 1.888], [-2.518, 3.561, 1.888], [-3.777, 0.89, 1.888], [0.0, 0.0, 1.888], [-1.259, 4.451, 1.888], [0.0, 3.561, 1.888], [-1.259, 0.89, 1.888], [-5.036, 0.0, 1.888], [-6.294, 4.451, 1.888], [-5.036, 3.561, 1.888], [-6.294, 0.89, 1.888], [-1.259, 1.78, 3.147], [-2.518, 6.231, 3.147], [-1.259, 5.341, 3.147], [-2.518, 2.67, 3.147], [-6.294, 1.78, 3.147], [-7.553, 6.231, 3.147], [-6.294, 5.341, 3.147], [-7.553, 2.67, 3.147], [-3.777, 1.78, 3.147], [-5.036, 6.231, 3.147], [-3.777, 5.341, 3.147], [-5.036, 2.67, 3.147], [-1.257, 0.89, 4.406], [-2.518, 0.003, 4.404], [-1.261, 4.452, 4.406], [-0.002, 0.0, 4.406], [-7.553, 3.564, 4.404], [-5.033, 0.003, 4.403], [-6.294, 4.453, 4.407], [-3.777, 0.893, 4.407], [-2.516, 3.561, 4.406], [-5.038, 3.564, 4.403], [-6.295, 0.889, 4.411], [-3.775, 4.45, 4.411], [-1.254, 1.779, 5.664], [-1.263, 5.34, 5.665], [-7.552, 2.675, 5.664], [-7.554, 6.223, 5.664], [-6.292, 5.352, 5.664], [-2.52, 6.236, 5.664], [-3.778, 1.792, 5.664], [-2.516, 2.663, 5.664], [-5.04, 2.676, 5.662], [-5.03, 6.237, 5.662], [-6.299, 1.782, 5.671], [-3.772, 5.342, 5.672], [-1.277, 4.432, 6.92], [-1.241, 0.872, 6.92], [0.001, 3.584, 6.929], [-6.291, 4.48, 6.929], [-2.518, 0.023, 6.93], [-3.779, 0.92, 6.93], [-0.009, 7.093, 6.934], [-5.041, 3.579, 6.922], [-5.029, 0.019, 6.923], [-2.509, 3.532, 6.935], [-6.302, 0.855, 6.943], [-3.769, 4.416, 6.944], [-7.53, 2.652, 8.136], [-2.541, 6.213, 8.137], [-6.287, 1.823, 8.116], [-3.784, 5.384, 8.116], [-5.082, 2.684, 8.15], [-4.989, 6.245, 8.15], [-1.214, 1.756, 8.173], [-1.304, 5.316, 8.172], [-0.058, 6.183, 8.21], [-2.461, 2.622, 8.211], [-6.286, 5.404, 8.231], [-3.785, 1.843, 8.232], [-6.17, 3.832, 9.675], [-3.901, 0.271, 9.676], [-0.872, 0.26, 9.766], [-1.646, 3.821, 9.766], [-3.894, 4.812, 10.375], [-6.177, 1.251, 10.375], [-2.349, 1.706, 11.446], [-0.171, 5.266, 11.446], [-5.982, 6.939, 14.286], [-4.117, 3.378, 14.284], [-2.223, 6.943, 14.26], [-0.322, 3.383, 14.262], [-0.335, 1.06, 15.686], [-5.996, 4.616, 15.698], [-4.102, 1.056, 15.698], [-2.212, 4.621, 15.685], [-5.99, 2.292, 17.108], [-4.109, 5.854, 17.109], [-2.218, 2.3, 17.115], [-0.328, 5.86, 17.114]]}}], "notes_on_the_results": {"notes": ["the search could add or remove atoms at the chemical potentials given, as if from a reservoir, and the interface energy includes what that gained; had the two crystals been their only source, with pure elements left over, the same cells would give 4.09 J/m², or less if those elements reacted in turn"]}, "run_times": ["structure search with the learned potential PET-MAD (196 atoms): 884 s on 16 vCPUs (AMD EPYC).", "r²SCAN relaxation in our DFT code (196 atoms): 207 s on 16 vCPUs (Intel Xeon).", "r²SCAN single point in our DFT code (196 atoms): 661 s on 16 vCPUs (Intel Xeon)."]}